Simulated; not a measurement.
{"formula": "Sb3O4Cl", "space_group": "P2/c", "property": "orbital make-up of the electronic states", "method": {"name": "r²SCAN, with Löwdin's projections of the states", "program": "our DFT code", "known_error": "In our tests on 61 crystals, our DFT code and VASP agreed within 0.05 eV on a centre and 1 point on a share nine times in ten, but another choice of orbitals often changes a share by 10 to 60% of itself, and typically moves a centre by 0.1 eV, or by 0.3 for an early metal's d and 0.7 for a metal's p."}, "notes": ["Our DFT code projects the states on free atoms' orbitals, made orthogonal by Löwdin's method, and our own script averages over energy, so counts and shares are approximate.", "A shell's centre is the mean energy of the middle 80% of its filled states, over all its element's atoms, and its marks are the means around their 10% and 90% points. Its count includes its share of the bonds, so a formally empty shell has one too.", "What a shell has below the lowest energy that is counted, as in the 2s bands of N, O and F, is left out, so its count can be short.", "Energies are from the valence-band top, and states are counted down to −12 eV, or −17 for Sb 5s. A shell may have gaps between its marks, so its centre is a mean and needn't be a level. Weight in a distant band can pull a mark far out, and the centre too.", "The shares of the highest filled and the lowest empty state are means over any states that are degenerate with them. Those within 0.3 eV can differ, since a flatter band nearby can outweigh that state.", "The rest of the states lies in shells that aren't named, such as most elements' outer s, or in no orbital, as between the atoms.", "These states are calculated without spin–orbit coupling, which would split Sb 5p.", "The remaining notes are on the crystal's structure and ground state.", "The gap in r²SCAN is typically 20 to 30% too narrow, by our tests."], "structure": {"cell": {"a": 9.817, "b": 5.32, "c": 5.643, "beta": 95.22}, "sites": [["Sb", "2e", 0, 0.1796, 0.25], ["Sb", "4g", 0.2931, 0.2939, 0.6995], ["O", "4g", 0.1162, 0.0847, 0.6032], ["O", "4g", 0.2099, 0.4736, 0.9544], ["Cl", "2f", 0.5, 0.2979, 0.25]], "relaxed_in": "r²SCAN", "starting_structure": "a calculated one from the Materials Project"}, "values": {"filled_shells": {"Sb 5s": {"electrons_per_atom": 1.6, "centre_eV": -6.1, "lower_mark_eV": -9.7, "upper_mark_eV": -0.6}, "Sb 5p": {"electrons_per_atom": 1.5, "centre_eV": -3.74, "lower_mark_eV": -5.8, "upper_mark_eV": -0.8}, "O 2p": {"electrons_per_atom": 5.0, "centre_eV": -3.42, "lower_mark_eV": -7.3, "upper_mark_eV": -1.2}, "Cl 3p": {"electrons_per_atom": 5.6, "centre_eV": -1.85, "lower_mark_eV": -3.9, "upper_mark_eV": -0.7}}, "shares_within_0.3_eV_of_the_valence_band_top_percent": {"O 2p": 48, "Sb 5s": 24, "Cl 3p": 14, "Sb 5p": 13, "the rest": 2}, "shares_within_0.3_eV_of_the_conduction_band_bottom_percent": {"Sb 5p": 73, "O 2p": 7, "Cl 3p": 2, "Sb 5s": 1, "the rest": 16}, "shares_of_the_highest_filled_state_percent": {"O 2p": 61, "Sb 5s": 27, "Sb 5p": 9, "Cl 3p": 1, "the rest": 2}, "shares_of_the_lowest_empty_state_percent": {"Sb 5p": 76, "O 2p": 7, "Sb 5s": 1, "the rest": 15}}, "ground_state": {"method": "r²SCAN", "program": "our DFT code", "energy_above_hull_meV_per_atom": 4, "magnetic_order": "none"}, "run_times": {"this_property": ["Our DFT code, r²SCAN single point with density of states (16 atoms, 75 k-points, 660-point k-mesh for the density of states): 27 s on 16 vCPUs (AMD EPYC)."]}}